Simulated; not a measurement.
{"formula": "Ba4Au3Ge20", "space_group": "Pm-3n", "property": "relaxed structure and ground state", "method": {"name": "rVV10", "program": "VASP 6.6.1", "in_general": "The crystal is relaxed with density functional theory in VASP, a plane-wave PAW code, using rVV10, a nonlocal van der Waals functional, with spin. DFT starts from a learned potential's guess (PET-MAD or PET-OMat) where that lies near the starting structure, and from the starting structure too where the guess goes far. A few collinear magnetic orders are tried wherever a moment survives, and the relaxation keeps the starting symmetry unless such an order lowers it. All this is at 0 K, for perfectly ordered crystals, without zero-point energy, spin–orbit coupling or a Hubbard U. VASP gives the energies, forces and stresses, and our own optimiser moves the atoms and the cell, with the stress corrected for the finite cutoff."}, "values": {"volume_Å3_per_atom": 25.05, "density_g_per_cm3": 6.36, "formation_energy_eV_per_atom": -0.328, "band_gap_eV": 0.0, "magnetic_order": "none"}, "structure": {"cell": {"a": 11.06}, "sites": [["Ba", "2a", 0, 0, 0], ["Ba", "6c", 0.25, 0, 0.5], ["Au", "6d", 0.25, 0.5, 0], ["Ge", "16i", 0.183, 0.183, 0.183], ["Ge", "24k", 0, 0.1163, 0.3093]], "relaxed_in": "rVV10", "starting_structure": "a calculated one from the Materials Project", "before_relaxation": {"space_group": "Pm-3n", "cell": {"a": 11.004}, "sites": [["Ba", "2a", 0, 0, 0], ["Ba", "6c", 0.25, 0, 0.5], ["Au", "6d", 0.25, 0.5, 0], ["Ge", "16i", 0.1831, 0.1831, 0.1831], ["Ge", "24k", 0, 0.1167, 0.3086]]}}, "notes_on_the_results": {"notes": ["Relaxed Ba₄Au₃Ge₂₀: space group Pm-3n, 54 atoms in the primitive cell, 25.05 Å³ per atom, 6.36 g/cm³", "Neighbours: Ba1 has 20 Ge (8 at 3.51 and 12 at 3.65 Å). Ba2 has 16 Ge (8 at 3.71 and 8 at 4.12 Å) and 4 Au at 3.91 Å [4 more Ge at 4.29 Å]. Au has 4 Ge at 2.58 Å and 4 Ba at 3.91 Å. Ge1 has 4 Ge at 2.57 Å, 4 Ba (1 at 3.51 and 3 at 4.12 Å) and 3 Au at 4.12 Å [9 more Ge at 4.05 to 4.15 Å]. Ge2 has 3 Ge at 2.57 Å, 1 Au at 2.58 Å and 3 Ba (1 at 3.65 and 2 at 3.71 Å) [1 more Ba at 4.29 Å].", "Formation energy: −0.328 eV per atom, from bcc Ba (space group Im-3m), fcc Au (space group Fm-3m) and Ge (space group Fd-3m).", "Magnetism: no moments survive from a start with parallel spins.", "Band gap (rVV10): none, so it is a metal. The density of states at the Fermi level, averaged over about 0.1 eV, is 0.28 per eV per atom."]}, "run_times": {"this_calculation": ["The learned potential PET-MAD, first guess at the structure, which DFT may not use (54 atoms): 13 s on 4 vCPUs (AMD EPYC).", "VASP, rVV10 single point, 2 runs (54 atoms): 9.7 min (4 k-points, spin-polarised, light settings) and 21 min (54 k-points) on 32 vCPUs.", "The learned potential PET-OMat, finite-difference Hessian to precondition DFT's relaxation (54 atoms): 10 s on 4 vCPUs (AMD EPYC).", "VASP, rVV10 relaxation (54 atoms, 3×3×3 k-mesh, 4 steps): 41 min on 32 vCPUs (Intel Xeon).", "VASP, rVV10 single point with band energies (54 atoms, 32 k-points, bands at 26 k-points): 70 min on 32 vCPUs (Intel Xeon).", "Together these used 76 vCPU-hours."]}}